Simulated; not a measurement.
{"formula": "W2RhIr5", "space_group": "Amm2", "property": "optical response and colour of a metal", "method": {"name": "r²SCAN", "program": "dft", "known_error": "In our tests on 21 metals, its reflectance near 633 nm missed the measured one by 4 percentage points in the median, but by 19 to 28 in copper, TiN and AuAl₂, and in an earlier test by 38 in VN."}, "notes": ["The spectrum is that of independent particles, without local fields or spin–orbit coupling. The free electrons' damping isn't calculated, but taken as 0.1 eV. The transitions between bands are smeared by 0.1 eV, and their lifetimes, which would smooth peaks and dips, are left out.", "A reflectance is a flat surface's at normal incidence, and the colour is that of its mirror reflection in daylight. They and ε are means over polarisations. The film is free-standing and has that mean ε, and the sunlight is AM1.5G. The sphere is far smaller than the wavelength, and a value for a range is a mean over photon energy.", "The lowest plasmon is taken as the first energy at which ε₁ rises through zero with an ε₂ under 2, or under 5 if that zero is sharp."], "structure": {"cell": {"a": 4.389, "b": 5.504, "c": 9.52}, "sites": [["W", "2a", 0, 0, 0], ["W", "2b", 0.5, 0, 0.3325], ["Rh", "2a", 0, 0, 0.4986], ["Ir", "2b", 0.5, 0, 0.8312], ["Ir", "4d", 0, 0.2489, 0.7493], ["Ir", "4e", 0.5, 0.249, 0.5818]], "relaxed_in": "r²SCAN", "starting_structure": "a calculated one from the Open Quantum Materials Database"}, "values": {"unscreened_plasma_energy_of_free_electrons_eV": 4.67, "least_unscreened_plasma_energy_over_polarisations_eV": 4.48, "polarisation_of_plasmon_and_onset": "none, as they are those of the mean ε", "lowest_plasmon_eV": null, "interband_onset_eV": null, "reflectance_percent": {"450 nm": 60, "550 nm": 59, "633 nm": 56, "650 nm": 56}, "permittivity_at_633_nm": {"ε1": 18, "ε2": 32}, "interband_ε2": {"0.5 eV": 54, "0.75 eV": 45, "1 eV": 37, "1.25 eV": 32, "1.5 eV": 29, "2 eV": 32, "3 eV": 38, "5 eV": 13}, "colour_CIELAB": {"L*": 81, "a*": -2, "b*": -2, "C*": 2}, "sunlight_absorbed_by_an_opaque_piece_percent": 40, "daylight_through_a_10_nm_film_percent": 10, "width_of_hyperbolic_range_eV": 0.0, "absorption_of_a_small_sphere_in_water_um2_per_um3": {"400 to 700 nm": 6.0, "700 to 1350 nm": 3.5}, "mean_interband_ε2_from_800_to_2500_nm": 38}, "ground_state": {"method": "r²SCAN", "program": "dft", "energy_above_hull_meV_per_atom": 0, "magnetic_order": "none"}, "notes_on_the_results": {"notes": ["The free electrons' plasma energy is 4.67 eV (4.8 along a, 4.5 along b and 4.8 along c). The mean ε₁ first rises through zero at 0.96 eV, but with an ε₂ of 42 that is too damped to count as a plasmon. The mean ε has no plasmon up to 24 eV.", "Up to 8 eV, the mean ε₂ of the transitions between bands has a local peak of 40 at 2.4 eV. It is already over 1 at 0.3 eV, the lowest energy that is looked at, so no onset is given.", "At 633 nm, depending on the polarisation, it reflects 61% along a, 55% along b and 53% along c, a contrast of 7 points by the unrounded values.", "The absorption of a small sphere of it in water has no strong, clear peak between 0.5 and 5 eV, but rises to 31 μm² per μm³ by 5 eV. The sphere's plasmon needs ε₁ near −3.5 and a small ε₂.", "From 2.64 eV to 3.48 eV, ε₁ is negative for one polarisation and positive for another, and that is the widest of several such stretches. But to count as hyperbolic it has to be larger in size than ε₂ in both, and no such range is 0.05 eV wide. Within that stretch it comes nearest at 3.12 eV, where ε is −7.2 + 36i along a, 7.6 + 38i along b and 6.7 + 39i along c."]}, "run_times": {"this_property": ["r²SCAN single point with independent-particle optics (8 atoms, 480 k-points, 120-point k-mesh for the optics, 143 bands, k·p interpolation between the k-points): 1.9 min on 4 vCPUs (AMD EPYC)."]}}